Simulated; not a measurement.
{"formula": "Eu2Ni12P7", "space_group": "P-6", "property": "magnetic ground state among collinear orders", "method": {"name": "r²SCAN", "program": "dft", "known_error": "On compounds whose moments are Eu's in our tests, it told rightly whether a magnet has a net moment or is an antiferromagnet in 40 of 65, gave a net moment to 25 of the 51 antiferromagnets, and gave moments to all 6 that have no magnetic order. Its competing phases and elements may have used any of our builds. Put on one zero, their energies agreed within 0.13 meV per atom in nine of ten, but about one magnetic run in fifty ended in another state."}, "notes": ["The moments are spins alone, and a site's is that within a sphere whose radius is about 0.4 of its atom's shortest bond.", "A label such as Eu1 counts that element's sites, in the structure's order.", "The polarisation is averaged over about 0.1 eV, and is negative since it favours the spin of the negative moments.", "r²SCAN puts Eu's filled 4f levels too high, which narrows the gap of a compound of divalent Eu or closes it, and its volume can be 5% too small. It also binds trivalent Eu too weakly, by about 0.6 eV for each Eu atom beyond its usual error, in our test against measurement.", "r²SCAN can choose the wrong magnetic order in a metal."], "caution": "Some of these results are doubtful; see the notes after them.", "values": {"magnetic_order": "ferrimagnetic", "kind_of_order_is_decided_in_this_method": false, "net_moment_μB_per_formula_unit": 0.04, "magnetisation_T": 0.002, "site_moments_μB": {"Eu1": 6.59, "Eu2": -6.57, "Ni1": -0.03, "Ni3": 0.03}, "spin_polarisation_at_fermi_level_percent": -5, "list_of_orders": [{"order": "the ground state's order (spins opposed in none of the Eu1–Eu1 pairs at 3.69 Å and all of the Eu1–Eu2 pairs at 5.54 Å)", "energy_meV_per_magnetic_atom": -9.7}, {"order": "spins opposed in none of the Eu1–Eu1 pairs at 3.69 Å and 2/3 of the Eu1–Eu2 pairs at 5.54 Å", "energy_meV_per_magnetic_atom": -7.4}, {"order": "spins opposed in none of the Eu1–Eu1 pairs at 3.69 Å and 1/3 of the Eu1–Eu2 pairs at 5.54 Å", "energy_meV_per_magnetic_atom": -4.8}, {"order": "spins opposed in all of the Eu1–Eu1 pairs at 3.69 Å and half of the Eu1–Eu2 pairs at 5.54 Å", "energy_meV_per_magnetic_atom": -1.6}, {"order": "parallel spins", "energy_meV_per_magnetic_atom": 0}]}, "structure": {"cell": {"a": 9.049, "c": 3.69}, "sites": [["Eu", "1a", 0, 0, 0], ["Eu", "1d", "1/3", "2/3", 0.5], ["Ni", "3j", 0.0965, 0.391, 0], ["Ni", "3j", 0.3948, 0.2128, 0], ["Ni", "3k", 0.0457, 0.7599, 0.5], ["Ni", "3k", 0.5482, 0.1242, 0.5], ["P", "1e", "2/3", "1/3", 0], ["P", "3j", 0.073, 0.6307, 0], ["P", "3k", 0.2664, 0.0381, 0.5]], "relaxed_in": "r²SCAN", "starting_structure": "a calculated one from the Materials Project"}, "ground_state": {"method": "r²SCAN", "program": "dft", "energy_above_hull_meV_per_atom": 47}, "notes_on_the_results": {"notes": ["Another order lies about as low in the rougher runs, and the net moment is small, so the kind of order isn't decided.", "By their coarse meshes of k-points, the list's energies can be several meV off.", "Its opposed Eu moments are equal, as in an antiferromagnet, and it counts as ferrimagnetic only because no symmetry relates their sites. Spins are parallel out to 3.69 Å, and opposed in all of the Eu1–Eu2 pairs at 5.54 Å and in none of the Eu1–Eu1 pairs at 7.38 Å.", "This is the lowest state found from seven collinear starts. The list's distances and energies, per Eu, are from rougher runs with fewer k-points, on the structure relaxed from parallel spins. With the full k-points, and relaxed only where that promised a gain, this state lies 9.3 meV per Eu below parallel spins. Relaxing this order promised next to no gain, so its structure is the one to which the parallel start relaxed. The list leaves out further states, from −2.4 up."]}}